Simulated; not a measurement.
{"material": "amorphous Sr₀.₈Si₀.₂O₁.₂ on monolayer MoS₂", "family": "amorphous insulators on monolayer channels", "design": {"channel": "MoS2", "host": "Sr", "guest": "Si", "share": 0.2, "nitrogen": 0}, "what": "one periodic stack of amorphous Sr₀.₈Si₀.₂O₁.₂ and monolayer MoS₂, with two interfaces", "formula": "Mo12Sr40H8O64S24Si10", "method": "A stack is periodic, with one perfect trigonal prismatic sheet of 12 formula units between the two faces of a film of the insulator. The film was melted and quenched alone by the learned potential PET-MAD, with every mass set to 25 u, and four hydrogens on each face, which extra anions balance (two H₂O in an oxide). Restraints kept it within 21 Å, the anions apart, and each hydrogen on an anion near its face. That potential, with D3's dispersion, laid the sheet on the film and set the stack's height. Then r²SCAN+rVV10 relaxed its atoms for up to about eight steps at Γ, and r²SCAN at one other k-point lined up the sheet and the film's middle by the potentials at their atoms. The insulator's edges are medians over 6 cells of the glass alone, which PET-MAD quenched and r²SCAN relaxed. They are from PBE0 with 1/ε∞ of exact exchange, in one snapshot of PET-MAD's zero-point and 300 K vibrations. The sheet is cut from the 2H crystal, as r²SCAN+rVV10 relaxes that. Its edges are the free sheet's in HSE06, each moved as spin–orbit coupling moves r²SCAN's. The code is our DFT code, but for the crystal, the spin–orbit shifts and the glass's ε∞, which are VASP's.", "check_against_measurements": {"summary": "This method failed its check, against 20 barriers for holes by photoemission on MoS₂ and WS₂ of one or more layers. A change of insulator was 1.31 eV off (root mean square), where 0.5 was allowed and predicting no change gives 1.28. The values were 1.0 eV off, and the worst, one each of TiO₂ and ZnO, 2.5 eV. Three changes of channel on silica were 0.95 eV off, against 0.57. Six conduction edges by internal photoemission were from 0.4 eV too low to 1.4 eV too high. These figures are from before hydrogen was tethered to the anions in the melt. The channel's gap, which the barrier for electrons subtracts, is unchecked, as are the density, the permittivity and the bonds.", "properties": {}}, "caveats": ["The barriers rest on the dipoles of the film's faces, which the potential and the assumed amount of hydrogen set, and the standard errors leave that out. The potential feels no long-range field, and nothing keeps a film unpolarised. So a stack's barriers are for the film's middle, between faces whose own can differ by 2 eV. An insulator that is grown on a sheet may meet it quite differently, and its screening of the sheet's gap isn't included.", "A stack has a gap if r²SCAN gives it over 0.3 eV at its one k-point. The others are averaged in, and the mean is unsound if they are the majority.", "By our own rule, a cell is partly crystallised if its cations' strongest Bragg peak is over half a perfect crystal's. Glassy ones have 0.15 to 0.4 of it, and some lie between.", "The hybrid's gaps of these glasses can miss those of real films by about 2 eV either way. Silica's is 9.9 eV against a measured 8.9 (Afanas'ev and Stesmans, 2000).", "The quick quench leaves defects in some films, such as molecules of water, or silicon with under four anions."], "this_stack": {"electron_barrier_ev": null, "hole_barrier_ev": null, "r2scan_gap_at_one_k_point_ev": 0.064}, "mean_of_all_stacks": {"electron_barrier_ev": null, "hole_barrier_ev": null, "percent_with_a_gap": 6.25}, "partly_crystallised": false, "strongest_bragg_peak_of_the_cations": 0.285, "closest_pair_across_without_hydrogen": {"atoms": "S–O", "angstrom": 3.03}, "hydrogens_on_no_anion": 0, "oxygens_with_two_or_more_hydrogens": 0, "silicons_with_under_four_anions": 0, "quench_ps": 15.0, "structure_from_learned_potential": {"lattice_angstrom": [[11.0, 0.0, 0.0], [-5.5, 9.526, 0.0], [0.0, 0.0, 26.018]], "sites_fractional": [["Mo", 0.1732, 0.6671, 0.0521], ["S", 0.8391, 0.333, 0.9915], ["S", 0.8373, 0.3313, 0.1103], ["Mo", 0.3406, 0.0006, 0.0521], ["S", 0.0064, 0.6682, 0.9927], ["S", 0.0056, 0.666, 0.1119], ["Mo", 0.1731, 0.1676, 0.052], ["S", 0.8395, 0.834, 0.9932], ["S", 0.839, 0.8339, 0.1126], ["Mo", 0.3396, 0.5011, 0.0516], ["S", 0.0069, 0.1675, 0.9933], ["S", 0.0065, 0.1683, 0.1115], ["Mo", 0.5061, 0.8335, 0.0523], ["S", 0.1724, 0.4999, 0.9923], ["S", 0.1719, 0.5007, 0.1113], ["Mo", 0.507, 0.3333, 0.0512], ["S", 0.1723, 0.9999, 0.993], ["S", 0.1741, 0.0014, 0.1119], ["Mo", 0.6724, 0.6664, 0.0526], ["S", 0.3394, 0.3335, 0.9914], ["S", 0.3415, 0.3353, 0.1098], ["Mo", 0.8386, 0.0005, 0.0527], ["S", 0.5076, 0.6682, 0.9926], ["S", 0.5056, 0.6671, 0.1122], ["Mo", 0.6717, 0.166, 0.0511], ["S", 0.3406, 0.834, 0.9924], ["S", 0.3399, 0.8338, 0.112], ["Mo", 0.8385, 0.4992, 0.0516], ["S", 0.5054, 0.1661, 0.9915], ["S", 0.507, 0.168, 0.1113], ["Mo", 0.0058, 0.8336, 0.0529], ["S", 0.6716, 0.5002, 0.9924], ["S", 0.6725, 0.4992, 0.1115], ["Mo", 0.0055, 0.3339, 0.0518], ["S", 0.672, 0.9987, 0.9922], ["S", 0.6715, 0.0009, 0.1117], ["O", 0.1781, 0.6429, 0.8835], ["O", 0.8222, 0.9474, 0.5888], ["O", 0.2496, 0.9529, 0.5764], ["O", 0.3775, 0.5159, 0.579], ["O", 0.047, 0.346, 0.3211], ["Si", 0.3853, 0.6177, 0.6257], ["Sr", 0.9927, 0.2609, 0.2332], ["O", 0.8568, 0.2612, 0.6574], ["O", 0.1447, 0.1978, 0.5215], ["O", 0.5494, 0.4147, 0.2332], ["O", 0.7112, 0.3571, 0.3333], ["O", 0.4546, 0.6003, 0.679], ["O", 0.6345, 0.4963, 0.5787], ["Si", 0.9417, 0.2136, 0.6964], ["O", 0.0691, 0.2013, 0.6704], ["Sr", 0.1314, 0.8902, 0.285], ["O", 0.4381, 0.033, 0.6478], ["Sr", 0.8019, 0.9006, 0.2508], ["Sr", 0.1087, 0.3487, 0.5848], ["Si", 0.4727, 0.0804, 0.7082], ["O", 0.9993, 0.8461, 0.6788], ["O", 0.0721, 0.0794, 0.252], ["O", 0.9544, 0.0924, 0.4109], ["O", 0.9768, 0.6465, 0.3917], ["O", 0.2085, 0.4523, 0.8303], ["Sr", 0.2229, 0.5218, 0.7315], ["O", 0.8656, 0.503, 0.8191], ["O", 0.4789, 0.2209, 0.4516], ["Sr", 0.2277, 0.0434, 0.4745], ["O", 0.0954, 0.4812, 0.5022], ["O", 0.5408, 0.9988, 0.3728], ["Sr", 0.8798, 0.0466, 0.5], ["O", 0.3898, 0.4736, 0.4654], ["Si", 0.9469, 0.6784, 0.6718], ["O", 0.5707, 0.0071, 0.7177], ["O", 0.6083, 0.3696, 0.862], ["Si", 0.2895, 0.6206, 0.8447], ["O", 0.22, 0.5643, 0.6404], ["Si", 0.4353, 0.5121, 0.406], ["O", 0.9937, 0.3197, 0.7456], ["Sr", 0.3893, 0.6849, 0.5039], ["Sr", 0.5246, 0.4314, 0.6591], ["O", 0.8353, 0.8468, 0.3323], ["O", 0.2505, 0.4036, 0.2212], ["O", 0.8698, 0.2604, 0.5403], ["O", 0.4374, 0.66, 0.871], ["O", 0.8066, 0.6448, 0.8887], ["O", 0.1924, 0.9895, 0.3766], ["Sr", 0.482, 0.9141, 0.2801], ["Sr", 0.9446, 0.31, 0.8388], ["Sr", 0.5469, 0.0494, 0.4751], ["Sr", 0.4489, 0.1725, 0.3605], ["O", 0.7811, 0.5763, 0.6861], ["Sr", 0.4586, 0.1278, 0.826], ["O", 0.4519, 0.778, 0.6043], ["Sr", 0.6652, 0.0102, 0.6203], ["O", 0.6047, 0.5813, 0.3978], ["Si", 0.3915, 0.0912, 0.5968], ["Sr", 0.7737, 0.396, 0.5925], ["O", 0.2802, 0.1956, 0.8163], ["O", 0.2516, 0.938, 0.8693], ["Sr", 0.6318, 0.8305, 0.3842], ["Sr", 0.0955, 0.0353, 0.8692], ["Sr", 0.7806, 0.7824, 0.7379], ["O", 0.9832, 0.8987, 0.7961], ["Sr", 0.658, 0.2655, 0.2452], ["O", 0.8246, 0.0552, 0.7199], ["Sr", 0.7252, 0.7286, 0.5455], ["Sr", 0.418, 0.4266, 0.8466], ["Sr", 0.0902, 0.7469, 0.8023], ["O", 0.3949, 0.0871, 0.2667], ["O", 0.5541, 0.7323, 0.2853], ["O", 0.5546, 0.2477, 0.7151], ["Si", 0.6912, 0.0258, 0.76], ["O", 0.8951, 0.6967, 0.2526], ["Sr", 0.0601, 0.0115, 0.6005], ["Sr", 0.2455, 0.7791, 0.3918], ["O", 0.3024, 0.8494, 0.4787], ["Sr", 0.071, 0.7149, 0.5236], ["Sr", 0.1341, 0.333, 0.4404], ["O", 0.3842, 0.6289, 0.3938], ["O", 0.9664, 0.8568, 0.5036], ["O", 0.3294, 0.999, 0.7403], ["O", 0.9075, 0.4302, 0.2232], ["O", 0.9844, 0.6523, 0.6135], ["O", 0.0389, 0.6397, 0.7125], ["Sr", 0.6749, 0.5936, 0.306], ["Sr", 0.9759, 0.5317, 0.3126], ["Sr", 0.1087, 0.1549, 0.3404], ["O", 0.656, 0.8816, 0.7861], ["O", 0.2285, 0.728, 0.2994], ["Sr", 0.4328, 0.3467, 0.5295], ["Sr", 0.15, 0.0713, 0.7377], ["Si", 0.9226, 0.3834, 0.4963], ["O", 0.7458, 0.0947, 0.2623], ["O", 0.5314, 0.1538, 0.5619], ["Sr", 0.3066, 0.2106, 0.2175], ["Sr", 0.307, 0.5496, 0.3011], ["Si", 0.736, 0.518, 0.8421], ["Sr", 0.693, 0.8062, 0.8647], ["Sr", 0.8047, 0.1835, 0.3576], ["O", 0.7169, 0.157, 0.7951], ["O", 0.3492, 0.2055, 0.6153], ["O", 0.8727, 0.3102, 0.4403], ["O", 0.3425, 0.3766, 0.3679], ["Sr", 0.2404, 0.7912, 0.649], ["O", 0.8562, 0.4835, 0.5075], ["Sr", 0.7408, 0.4516, 0.4227], ["Sr", 0.9431, 0.8402, 0.4074], ["O", 0.6691, 0.594, 0.8072], ["O", 0.6317, 0.86, 0.4819], ["Sr", 0.8071, 0.3919, 0.7342], ["O", 0.8881, 0.0742, 0.8804], ["O", 0.2875, 0.7031, 0.7941], ["H", 0.3015, 0.4709, 0.1948], ["H", 0.5596, 0.4789, 0.2063], ["H", 0.9443, 0.4943, 0.1949], ["H", 0.8869, 0.6399, 0.2233], ["H", 0.8722, 0.0884, 0.9157], ["H", 0.1786, 0.6202, 0.9192], ["H", 0.2572, 0.8671, 0.8892], ["H", 0.8524, 0.6272, 0.9168]]}, "structure_after_r2scan": {"lattice_angstrom": [[11.0, 0.0, 0.0], [-5.5, 9.526, 0.0], [0.0, 0.0, 26.018]], "sites_fractional": [["Mo", 0.2097, 0.6763, 0.0519], ["S", 0.8757, 0.3412, 0.9917], ["S", 0.8759, 0.3395, 0.1111], ["Mo", 0.3765, 0.008, 0.0528], ["S", 0.0409, 0.6764, 0.9931], ["S", 0.0424, 0.6741, 0.1126], ["Mo", 0.2096, 0.1752, 0.053], ["S", 0.8758, 0.8422, 0.9934], ["S", 0.875, 0.8416, 0.1135], ["Mo", 0.3768, 0.5102, 0.0518], ["S", 0.044, 0.1744, 0.993], ["S", 0.0431, 0.1765, 0.1128], ["Mo", 0.5421, 0.8407, 0.0528], ["S", 0.2099, 0.5089, 0.9921], ["S", 0.2092, 0.51, 0.1113], ["Mo", 0.544, 0.3413, 0.0524], ["S", 0.2086, 0.0081, 0.9934], ["S", 0.2102, 0.0083, 0.1131], ["Mo", 0.7094, 0.6741, 0.0532], ["S", 0.3766, 0.3415, 0.9923], ["S", 0.3784, 0.3448, 0.111], ["Mo", 0.8764, 0.0085, 0.0531], ["S", 0.5451, 0.676, 0.9926], ["S", 0.5421, 0.6743, 0.1129], ["Mo", 0.7088, 0.1741, 0.052], ["S", 0.3772, 0.8428, 0.9924], ["S", 0.3756, 0.841, 0.1127], ["Mo", 0.8752, 0.5074, 0.0525], ["S", 0.5419, 0.174, 0.9923], ["S", 0.5435, 0.1749, 0.1127], ["Mo", 0.0419, 0.8422, 0.0535], ["S", 0.7083, 0.5071, 0.9931], ["S", 0.7099, 0.5071, 0.113], ["Mo", 0.0433, 0.3419, 0.0517], ["S", 0.7088, 0.0065, 0.993], ["S", 0.7088, 0.0081, 0.1128], ["O", 0.1846, 0.6601, 0.8865], ["O", 0.8086, 0.9422, 0.5885], ["O", 0.238, 0.9528, 0.5756], ["O", 0.3665, 0.5124, 0.5788], ["O", 0.0322, 0.3391, 0.3196], ["Si", 0.3725, 0.6131, 0.6258], ["Sr", 0.9773, 0.2554, 0.2328], ["O", 0.8429, 0.2604, 0.6582], ["O", 0.1303, 0.1918, 0.5202], ["O", 0.5343, 0.4075, 0.2314], ["O", 0.6952, 0.3514, 0.3328], ["O", 0.4387, 0.5931, 0.6794], ["O", 0.6218, 0.4924, 0.5793], ["Si", 0.9297, 0.2118, 0.6957], ["O", 0.0545, 0.1973, 0.6685], ["Sr", 0.1242, 0.8839, 0.2834], ["O", 0.429, 0.0316, 0.6476], ["Sr", 0.7897, 0.8947, 0.2505], ["Sr", 0.0966, 0.345, 0.585], ["Si", 0.4567, 0.0714, 0.7089], ["O", 0.9907, 0.8426, 0.6787], ["O", 0.0567, 0.0723, 0.2513], ["O", 0.9398, 0.0842, 0.4095], ["O", 0.9619, 0.64, 0.3914], ["O", 0.2005, 0.4575, 0.8338], ["Sr", 0.2099, 0.5273, 0.7315], ["O", 0.8654, 0.5074, 0.8194], ["O", 0.4643, 0.2158, 0.4508], ["Sr", 0.2128, 0.0374, 0.4751], ["O", 0.0818, 0.4764, 0.502], ["O", 0.5262, 0.9923, 0.3718], ["Sr", 0.8656, 0.0417, 0.5], ["O", 0.3733, 0.4672, 0.4653], ["Si", 0.9377, 0.6746, 0.6713], ["O", 0.5554, 0.9995, 0.7188], ["O", 0.6063, 0.3781, 0.8621], ["Si", 0.2872, 0.6266, 0.8468], ["O", 0.2069, 0.5609, 0.6394], ["Si", 0.4202, 0.5053, 0.4059], ["O", 0.9856, 0.3167, 0.7454], ["Sr", 0.3716, 0.678, 0.505], ["Sr", 0.5133, 0.428, 0.6603], ["O", 0.8068, 0.8413, 0.3339], ["O", 0.2358, 0.3964, 0.2195], ["O", 0.8568, 0.2547, 0.5406], ["O", 0.4357, 0.6631, 0.8727], ["O", 0.8115, 0.6507, 0.89], ["O", 0.1762, 0.9819, 0.3744], ["Sr", 0.47, 0.9071, 0.2807], ["Sr", 0.938, 0.308, 0.8372], ["Sr", 0.5317, 0.0452, 0.4766], ["Sr", 0.4338, 0.1644, 0.3605], ["O", 0.7721, 0.5729, 0.6865], ["Sr", 0.4573, 0.1366, 0.8234], ["O", 0.4411, 0.7742, 0.6045], ["Sr", 0.6535, 0.0094, 0.6203], ["O", 0.5898, 0.5742, 0.3981], ["Si", 0.3792, 0.0901, 0.5973], ["Sr", 0.7624, 0.3924, 0.5928], ["O", 0.2792, 0.2044, 0.8116], ["O", 0.2511, 0.9487, 0.8696], ["Sr", 0.6129, 0.8244, 0.3877], ["Sr", 0.0969, 0.0469, 0.8661], ["Sr", 0.7794, 0.7881, 0.7371], ["O", 0.9824, 0.9091, 0.7949], ["Sr", 0.6421, 0.2588, 0.2461], ["O", 0.8117, 0.0531, 0.7186], ["Sr", 0.7067, 0.7232, 0.5458], ["Sr", 0.4189, 0.4371, 0.8397], ["Sr", 0.0966, 0.7623, 0.7973], ["O", 0.3806, 0.0786, 0.2649], ["O", 0.5393, 0.7198, 0.2816], ["O", 0.537, 0.238, 0.7193], ["Si", 0.6804, 0.0232, 0.7598], ["O", 0.8797, 0.6942, 0.2541], ["Sr", 0.0464, 0.006, 0.6005], ["Sr", 0.2308, 0.7718, 0.3917], ["O", 0.287, 0.8453, 0.478], ["Sr", 0.0534, 0.7081, 0.5225], ["Sr", 0.1204, 0.3262, 0.4416], ["O", 0.3692, 0.622, 0.3928], ["O", 0.9506, 0.853, 0.502], ["O", 0.3105, 0.9861, 0.7393], ["O", 0.89, 0.4244, 0.2226], ["O", 0.9728, 0.6493, 0.6126], ["O", 0.0312, 0.6359, 0.7114], ["Sr", 0.6553, 0.5804, 0.3066], ["Sr", 0.9594, 0.5249, 0.313], ["Sr", 0.0979, 0.1513, 0.3398], ["O", 0.6508, 0.8816, 0.7867], ["O", 0.2149, 0.7206, 0.2987], ["Sr", 0.4195, 0.3427, 0.5303], ["Sr", 0.1466, 0.079, 0.7341], ["Si", 0.9088, 0.377, 0.4964], ["O", 0.7318, 0.0889, 0.2617], ["O", 0.5175, 0.1537, 0.5615], ["Sr", 0.2908, 0.2032, 0.2167], ["Sr", 0.2885, 0.5398, 0.3016], ["Si", 0.738, 0.5253, 0.8428], ["Sr", 0.693, 0.8103, 0.8642], ["Sr", 0.7917, 0.1761, 0.3578], ["O", 0.7082, 0.1557, 0.7949], ["O", 0.3359, 0.2025, 0.6175], ["O", 0.8599, 0.3024, 0.4404], ["O", 0.3292, 0.3706, 0.367], ["Sr", 0.2292, 0.7886, 0.6464], ["O", 0.8411, 0.4764, 0.5068], ["Sr", 0.7239, 0.4433, 0.4233], ["Sr", 0.9285, 0.8345, 0.4066], ["O", 0.673, 0.6039, 0.8082], ["O", 0.6152, 0.8561, 0.4825], ["Sr", 0.7957, 0.3892, 0.7347], ["O", 0.8861, 0.0767, 0.8817], ["O", 0.2868, 0.708, 0.7956], ["H", 0.3012, 0.4735, 0.1985], ["H", 0.5383, 0.4796, 0.2093], ["H", 0.936, 0.4993, 0.1981], ["H", 0.8665, 0.6356, 0.2247], ["H", 0.8657, 0.0916, 0.9164], ["H", 0.175, 0.6219, 0.9205], ["H", 0.2545, 0.8734, 0.8874], ["H", 0.8802, 0.6438, 0.9109]]}, "definitions": "The barrier for holes is the channel's valence edge less the insulator's, and that for electrons is the insulator's conduction edge less the channel's. By our own rule, the glass's valence edge passes over one filled level for every 20 anions, which in oxides usually puts it 0.2 to 0.7 eV under the highest, and with nitrogen can put it further. Its conduction edge passes over up to as many empty levels that are spread over fewer than ten atoms.", "notes_on_the_results": {"why_null": "Most of this design's stacks have no gap, so charge can cross their interfaces and pin the line-up. The mean barriers are left null, as are those of each stack with no gap."}, "run_times": ["r²SCAN and HSE06 on the channel in our DFT code, 2 runs (3 to 12 atoms): 8 to 30 s each on 16 vCPUs (AMD EPYC, Intel Xeon).", "melt, quench and vibrations of the glass with PET-MAD, 6 runs (99 atoms): 1,245 to 2,985 s each on 4 vCPUs (AMD EPYC).", "r²SCAN relaxation of the glass in our DFT code, 6 runs (99 atoms): 154 to 745 s each on 16 vCPUs (AMD EPYC, Intel Xeon).", "levels of the glass in our DFT code, once with HSE06 and twice with dielectric-dependent PBE0, 6 runs (99 atoms): 181 to 401 s each on 16 vCPUs (AMD EPYC, Intel Xeon).", "melt and quench of the film with PET-MAD, 16 runs (122 atoms): 2,081 to 2,317 s each on 4 vCPUs (AMD EPYC).", "relaxation of the sheet on the film with PET-MAD and D3, 16 runs (158 atoms): 270 to 605 s each on 4 vCPUs (AMD EPYC, Intel Xeon).", "r²SCAN+rVV10 relaxation of the stack in our DFT code, 16 runs (158 atoms): 66 to 121 s each on 16 vCPUs (AMD EPYC, Intel Xeon)."]}